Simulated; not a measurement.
{"formula": "Sc6CrBi2", "space_group": "P-62m", "property": "Bader charges", "method": {"name": "r²SCAN, with Bader's analysis of the density", "program": "our DFT code", "known_error": "In our tests on over 100 crystals, our DFT code's and VASP's mean charges of an element differed by 0.01 e in the median, and by about 0.3 e at most, in perchlorates, where our DFT code's match a calculation with all the electrons."}, "notes": ["Sites are numbered by element in the order of the structure's list, and are given only where an element's atoms differ by 0.05 e or more.", "A Bader charge is not an oxidation state: in a salt it's usually smaller, and in an alloy it also counts how the atoms share the space.", "Our own script averages the atoms' charges, and gives any maximum of the density on a bond between two like atoms of a non-metal or metalloid to those atoms.", "Electrons between the atoms, as in an electride, count as an atom's unless the density has a maximum there.", "The values leave out spin–orbit coupling.", "The remaining notes are on the crystal's structure and ground state.", "r²SCAN can give a metal moments that are too large, or that the real one lacks, and can choose the wrong order."], "values": {"mean_charges_e": {"Sc": 1.22, "Cr": -3.15, "Bi": -2.07}, "charges_of_unlike_sites_e": {"Sc1": 1.28, "Sc2": 1.16}, "mean_basin_volumes_Å3": {"Sc": 15.0, "Cr": 39.9, "Bi": 42.4}}, "structure": {"cell": {"a": 7.724, "c": 4.158}, "sites": [["Sc", "3f", 0.3955, 0, 0], ["Sc", "3g", 0.7656, 0, 0.5], ["Cr", "1a", 0, 0, 0], ["Bi", "2d", "1/3", "2/3", 0.5]], "relaxed_in": "r²SCAN", "starting_structure": "a calculated one from the Alexandria database"}, "ground_state": {"method": "r²SCAN", "program": "our DFT code", "energy_above_hull_meV_per_atom": 0, "magnetic_order": "ferrimagnetic"}, "run_times": {"this_property": ["Our DFT code, r²SCAN single point with Bader charges (9 atoms, 588 k-points, spin-polarised): 1.8 min on 4 vCPUs (AMD EPYC)."]}}